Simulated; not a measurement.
{"formula": "CdSc2S4", "space_group": "Fd-3m", "property": "the gap in a hybrid that is tuned to an exact condition in this crystal", "method": {"name": "an optimally tuned hybrid, starting from the crystal as relaxed in r²SCAN", "program": "Our DFT code; Quantum ESPRESSO 7.5 and the patched development version 8.0dev_s227 for the tuning; Wannier90 4.0.3", "run_in": "an optimally tuned hybrid with spin–orbit coupling", "in_general": "It is a PBE-based variant of Wing et al.'s hybrid (arXiv:2012.03278). Exact exchange has a share 1/ε∞ at long range. At short range it is tuned until removing an electron from a valence Wannier function costs its level's depth. Elements beyond Ni bring spin–orbit coupling. On 16 simple solids' measured cells, ours missed measured gaps by 0.13 eV on average, 0.4 at worst, allowing for omitted zero-point motion. Quantum ESPRESSO gives the energies, Wannier90 the function, pydefect the images' term and our DFT code the bands. Our own scripts find the share and the function's level and spread, and take spin–orbit coupling and off-mesh edges from a simpler hybrid.", "caveats": ["With r²SCAN's permittivity in place of a hybrid's, this version's gaps lay 0.1 eV under the published method's on average in 16 solids, and 0.3 eV under at most."]}, "notes": ["The crystal as relaxed in r²SCAN was calculated, with no atom moved, in a hybrid based on PBE whose share of exact exchange changes smoothly with the distance between electrons, from one value to another, and is half-way at 1.3 Å. That distance, set by a range parameter of 0.2 per bohr, is held fixed. Quantum ESPRESSO and Wannier90 tuned the share, and our DFT code gave the bands.", "The share at short range was tuned on a Wannier function of the topmost isolated valence bands (12 per formula unit), the one whose mean level was highest in a first trial. Its centre is at S, and its spread is 2.19 Å²."], "values": {"band_gap_by_the_optimally_tuned_hybrid_in_eV": 2.41, "excess_of_the_least_direct_gap_over_the_band_gap_by_the_optimally_tuned_hybrid_in_eV": 0, "tuned_share_of_exact_exchange_at_short_range_in_%": 30.9, "spread_of_the_Wannier_function_that_it's_tuned_on_in_Å²": 2.19}, "structure": {"origin_choice": 2, "cell": {"a": 10.774}, "sites": [["Cd", "8a", 0.125, 0.125, 0.125], ["Sc", "16d", 0.5, 0.5, 0.5], ["S", "32e", 0.2603, 0.2603, 0.2603]], "relaxed_in": "r²SCAN", "starting_structure": "a calculated one from the Materials Project"}, "notes_on_the_results": {"notes": ["At long range the share is 15.5%, the inverse of the electronic permittivity, which by perturbation theory in r²SCAN is 6.47.", "In exact theory, taking an electron out of the highest filled level costs just that level's depth. A solid's bands are too spread out to show whether a hybrid obeys this, so it is asked of the function. In a cell of 56 atoms, with 0.30 eV added for the hole's periodic images, taking the electron out cost 0.10 eV more than the depth at a share of 26%, and 0.02 eV more than the depth at a share of 30%. A straight line through those gives the tuned share, 30.9%. An error of a tenth in the images' term would move that by 1.5 points.", "Band gap in the tuned hybrid, with spin–orbit coupling: 2.41 eV, direct, at Γ. Without the coupling the band gap is 2.45 eV. The change that the coupling makes was found on a coarser k-mesh."]}, "run_times": {"this_calculation": ["Our DFT code, r²SCAN DFPT permittivity and Born charges with their ground state (14 atoms, 4×4×4 k-mesh, further k-points of its own for the field's response): 19 s on 16 vCPUs (Intel Xeon).", "pydefect, image-charge correction: 3 s on 4 vCPUs (AMD EPYC).", "Our DFT code, PBE0 single point (14 atoms, 4×4×4 k-mesh): 91 s on 16 vCPUs (Intel Xeon).", "Our DFT code, range-separated hybrid single point, 2 runs (14 atoms): 25 s (3×3×3 k-mesh) and 39 s (4×4×4 k-mesh) on 16 vCPUs.", "Our DFT code, r²SCAN+SOC single point with band energies (14 atoms, 3×3×3 k-mesh, with a search for the band edges over many further k-points): 10 s on 16 vCPUs (Intel Xeon).", "Our DFT code, PBE0 single point with band energies (14 atoms, 3×3×3 k-mesh, bands at 1 k-point): 35 s on 16 vCPUs (Intel Xeon).", "Our DFT code, PBE0+SOC single point (14 atoms, 3×3×3 k-mesh): 2.5 min on 16 vCPUs (Intel Xeon)."]}}